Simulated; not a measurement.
{"formula": "CaAgTl", "space_group": "P-6m2", "property": "relaxed structure and formation energy", "method": {"name": "r²SCAN", "program": "our DFT code", "known_error": "On alloys and other crystals with few anions or none in our tests, it missed measured formation enthalpies by 0.05 eV per atom and volumes by 1.5% on average. Its competing phases and elements may have used any of our builds. Put on one zero, their energies agreed within 0.13 meV per atom in nine of ten, but about one magnetic run in fifty ended in another state."}, "notes": ["A learned potential took the relaxation's first steps, and DFT finished it. No distortion of lower symmetry was looked for, except any that an order of spins or orbitals brings, so the crystal may be unstable against one.", "The values with spin–orbit coupling rest on a further run, with no atom moved. All the others leave it out. In our tests on six compounds, our DFT code and VASP differed by 0.01 eV per atom on average in the coupling's effect on the formation energy.", "The hull is built from a list of measured and predicted phases of these elements, in the same method. Most of those were relaxed by a learned potential and then loosely by DFT, which in a few left the potential's cell as it was.", "In our tests the cohesive energies of 22 transition metals missed by 0.4 eV per atom on average, and a compound carries its elements' errors in proportion.", "Without spin–orbit coupling, which lowers free atoms of Tl, Pb, Bi and Po, the cohesive energy is too high.", "The states at the Fermi level are averaged over about 0.1 eV.", "The formation energy is relative to fcc Ca, fcc Ag and hcp Tl.", "Our list of phases has no other structure of this formula, so none was compared."], "values": {"formation_energy_eV_per_atom": -0.35, "energy_above_hull_meV_per_atom": 3, "cohesive_energy_eV_per_atom": 2.7, "band_gap_eV": 0.0, "states_at_fermi_level_per_eV_per_atom": 0.45, "unenhanced_sommerfeld_coefficient_mJ_per_K2_per_mol_of_atoms": 1.07, "density_g_per_cm3": 7.78, "volume_Å3_per_atom": 25.07, "magnetic_order": "none", "formation_energy_with_spin_orbit_eV_per_atom": -0.385, "band_gap_with_spin_orbit_eV": 0.0, "states_at_fermi_level_with_spin_orbit_per_eV_per_atom": 0.46, "dimensions_of_bonding": 3, "is_polar": false, "nearest_neighbours_Å": {"Ag–Tl": 2.84, "Ca–Tl": 3.36}, "neighbours": {"Ca": "6 Tl at 3.36 Å, 6 Ag at 3.36 Å and 2 Ca at 3.59 Å", "Ag": "3 Tl at 2.84 Å, 6 Ca at 3.36 Å and 2 Ag at 3.59 Å", "Tl": "3 Ag at 2.84 Å, 6 Ca at 3.36 Å and 2 Tl at 3.59 Å"}, "lowest_mixture_of_other_formulas": [{"formula": "Ca3Ag2Tl4", "space_group": "C2/m", "share_of_atoms": 0.545, "formation_energy_eV_per_atom": -0.363, "structure_is_from": "Alexandria"}, {"formula": "Ca2Ag7", "space_group": "Cmcm", "share_of_atoms": 0.273, "formation_energy_eV_per_atom": -0.218, "structure_is_from": "the Materials Project"}, {"formula": "CaTl", "space_group": "Pm-3m", "share_of_atoms": 0.182, "formation_energy_eV_per_atom": -0.528, "structure_is_from": "the Materials Project"}], "energy_above_that_mixture_meV_per_atom": 3}, "structure": {"cell": {"a": 4.916, "c": 3.593}, "sites": [["Ca", "1a", 0, 0, 0], ["Ag", "1d", "1/3", "2/3", 0.5], ["Tl", "1f", "2/3", "1/3", 0.5]], "relaxed_in": "r²SCAN", "before_relaxation": {"source": "a calculated one from the Alexandria database", "space_group": "P-6m2", "cell": {"a": 4.963, "c": 3.617}, "sites": [["Ca", "1a", 0, 0, 0], ["Ag", "1d", "1/3", "2/3", 0.5], ["Tl", "1f", "2/3", "1/3", 0.5]]}}, "notes_on_the_results": {"notes": ["The relaxed crystal is itself among the listed phases, one from Alexandria.", "No lower state came from starting with parallel or opposed spins."]}, "run_times": {"relaxation_and_ground_state": ["The learned potential PET-MAD, first guess at the structure, which DFT may not use (3 atoms): 11 s on 4 vCPUs (AMD EPYC).", "Our DFT code, r²SCAN single point, 8 runs: from 4 s (3 atoms, 480 k-points, light settings) to 27 s (6 atoms, 240 k-points, spin-polarised, light settings) on 4 vCPUs, summing to 1.7 min.", "Our DFT code, r²SCAN single point (6 atoms, 240 k-points, spin-polarised, light settings): 3 s on one H100 GPU.", "Our DFT code, r²SCAN relaxation, 2 runs (3 atoms, 4 steps): 5 s (704 k-points) and 19 s (3,528 k-points) on 4 vCPUs.", "Our DFT code, r²SCAN single point with band energies (3 atoms, 704 k-points, bands at 248 k-points): 5 s on 4 vCPUs (AMD EPYC 9R45).", "Our DFT code, r²SCAN single point with density of states (3 atoms, 2,304 k-points): 15 s on 4 vCPUs (Intel Xeon 6975P-C).", "Our DFT code, r²SCAN+SOC single point with density of states (3 atoms, 2,304 k-points): 55 s on 4 vCPUs (Intel Xeon Platinum 8488C).", "Together these used 14 vCPU-minutes and 3 s of an H100."]}}